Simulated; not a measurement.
{"formula": "NiInCr4S8", "space_group": "F-43m", "property": "band gap and magnetic moments under pressure", "method": {"name": "r²SCAN, from cells of slightly less and more volume with the shape and atoms relaxed, at 0 K", "program": "dft", "known_error": "In our tests of r²SCAN on nine mostly stiff crystals without moments, the gap's dE/d ln V was on average 1.0 eV from the measured one and its dE/dP 7 meV per GPa, though a soft crystal's error per GPa can be many times that, and those tests say nothing of a magnet's slopes."}, "notes": ["The remaining notes are on the crystal's structure and ground state.", "r²SCAN's large moments can open a gap in a chalcogenide or pnictide of Fe, Co or Ni that is really a metal, as FeSe is, though a real gap may also be over twice as wide.", "r²SCAN can choose the wrong magnetic order, or give one to a crystal that really has none."], "caution": "Some of these results are doubtful; see the notes after them.", "structure": {"cell": {"a": 10.04}, "sites": [["Ni", "4a", 0, 0, 0], ["In", "4c", 0.25, 0.25, 0.25], ["Cr", "16e", 0.6307, 0.6307, 0.6307], ["S", "16e", 0.3898, 0.3898, 0.3898], ["S", "16e", 0.8694, 0.8694, 0.8694]], "relaxed_in": "r²SCAN", "starting_structure": "a calculated one, made by putting other elements into a structure from the Materials Project or the Crystallography Open Database and relaxing it with the learned potential PET-OMat"}, "values": {"gap_slope_with_pressure_meV_per_GPa": null, "gap_slope_with_log_volume_eV": null, "least_direct_gap_slope_with_log_volume_eV": null, "log_moment_slope_with_log_volume": 0.56, "hydrostatic_bulk_modulus_GPa": 87.9}, "ground_state": {"method": "r²SCAN", "program": "dft", "energy_above_hull_meV_per_atom": 0, "band_gap_eV": 0.74, "magnetic_order": "antiferromagnetic"}, "notes_on_the_results": {"notes": ["With 2% less and more volume (steps of 0.02 in ln V), and the shape and atoms relaxed, in the same magnetic order, the pressure changes by +1.83 and −1.69 GPa, which is a bulk modulus of 87.9 GPa.", "The r²SCAN gap changes by 0 meV when squeezed and by −14 meV when stretched. Those make no single slope. The squeezed side alone gives a dE/d ln V of −0.01 eV and the stretched side −0.72, and neither counts as a result.", "The least direct gap changes by −8 meV when squeezed and by −7 meV when stretched. Those make no single slope. The squeezed side alone gives a dE/d ln V of 0.40 eV and the stretched side −0.33, and neither counts as a result.", "The integral of the spin density's size, which is 1.03 μB per atom, changes by −1.13% when squeezed and by +1.10% when stretched, so d ln m/d ln V is 0.56.", "The remaining notes are on the crystal's structure and ground state.", "In its magnetic order, a distortion strains the crystal by up to 2.1% and shifts atoms by up to 0.08 Å, which is averaged out in the structure that is given."]}, "run_times": {"this_property": ["r²SCAN relaxation in a fixed cell, 7 runs (28 atoms, 72 k-points, spin-polarised): from 29 s (2 steps) to 57 s (5 steps) on 16 vCPUs (AMD EPYC), summing to 4.5 min.", "r²SCAN single point with band energies, 3 runs (28 atoms, 72 k-points, bands at 22 k-points, spin-polarised): 34 to 53 s each on 16 vCPUs (AMD EPYC), summing to 2.2 min.", "Together these used 1.8 vCPU-hours."]}}